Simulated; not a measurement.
{"material": "P4/mmm FePt(001) on P6/mmm YCo₅(10-10)", "family": "joints between two conductors", "design": {"substrate": "YCo5", "film": "FePt", "fit": 1}, "method": "One abrupt interface between two stoichiometric slabs in vacuum, at 0 K, with the film strained to the substrate. Indices are on the axes of each space group's standard setting. Each crystal was relaxed beforehand in r²SCAN+rVV10 in VASP. The learned potential PET-MAD ranked its faces and endings, and with D3 chose the arrangement, and but for magnetic metals and some other magnets set the film's thinning and inner displacements and each slab's far face, which DFT holds as they are. r²SCAN+rVV10 in our DFT code (PAW, 480 eV, dipole correction) relaxed up to 6 Å on each side of the interface, and the same atoms of each slab alone, for up to three pairs of endings. The values are those of the pair with the highest work of separation less the cost of its two cuts, which is the potential's less what the bare slabs gain in DFT.", "check_against_measurements": {"summary": "The works were compared with published values for 30 pairs. The 6 pairs of solid elements, whose values rest on estimated surface energies, were 0.27 J/m² off (root mean square), but the 24 of a metal on a carbide, nitride or boride, mostly measured as liquid drops and then raised by 28% (the median by which the solid metals' calculated surface energies exceed their liquids' measured surface tensions), were 1.3 J/m² too high on average, and their differences hardly beat predicting none (1.15 against 1.26 J/m²). The work functions of 41 faces, nearly all of elements, were 0.31 eV off, and 0.11 eV too low on average. Works between other compounds, and the distance, are unchecked. About a fifth of the library was added after this comparison: most of its magnets, ordered alloys and semimetals, every crystal of over 24 atoms, and those with Pr, Nd or a noble gas.", "properties": {"work of separation": {"bar": "missed, with an error in a change of 1.18 J/m², against a bar of 0.45 and 1.44 for predicting no change", "least_change_taken_as_resolved": "1.45 J/m²"}, "contact potential": {"bar": "missed, with an error in a change of 0.41 eV, against a bar of 0.30 and 0.82 for predicting no change", "least_change_taken_as_resolved": "0.45 eV"}}}, "warnings": ["r²SCAN often makes a magnetic metal's moments too large, as it may YCo₅'s.", "Only one relative direction of the two magnets' spins was tried, with their net moments parallel.", "Nothing tests how far the two crystals would react in time, or whether this interface could be grown. Other faces, endings or oxygen contents can give very different values."], "caution": "Some of these results are doubtful; see the notes after them.", "substrate": {"formula": "YCo5", "space_group": "P6/mmm", "lattice_lengths_A": [4.921, 4.921, 3.888], "face": "(10-10)", "cells_in_the_ending": 1, "outer_planes_before_relaxing": "Co, Co₂ at 0.7 Å, Co at 1.4 Å, YCo at 2.8 Å", "on_the_relaxed_bare_face": "each element's outermost atom lies at a depth of 0.0 Å for Co and 2.7 Å for Y", "bare_work_function_eV": 4.89}, "film": {"formula": "FePt", "space_group": "P4/mmm", "lattice_lengths_A": [2.727, 2.727, 3.709], "face": "(001)", "cells_in_the_ending": 1, "outer_planes_before_relaxing": "Fe, Pt at 1.9 Å", "on_the_relaxed_bare_face": "each element's outermost atom lies at a depth of 0.0 Å for Fe and 1.9 Å for Pt", "note": "The lattice lengths are the unstrained crystal's, and the bare levels the strained film's.", "bare_work_function_eV": 4.59}, "fit": "8 cells of FePt(001) on 3 of YCo₅(10-10), with [110] along [0001], in 57.4 Å² and 118 atoms; the film is strained by +0.8% and −4.3% in the plane and +1.9% along its normal", "values": {"work_of_separation_J_per_m2": 4.67, "shortest_distance_across_A": 2.17, "contact_potential_eV": -0.31}, "standard_errors": {}, "definitions": {"work_of_separation_J_per_m2": "The energy to part the interface into two relaxed slabs, with the film still strained.", "shortest_distance_across_A": "The shortest distance between an atom of the substrate and one of the film.", "contact_potential_eV": "The film's work function less the substrate's, on the bare faces that join."}, "search": ["the learned potential PET-MAD, with D3's dispersion, relaxed 32 placings of 4 pairs of endings, and has a work of separation of 5.09 J/m² for this one", "YCo₅ ends, before relaxing and in one cell of its face, in Co, Co₂ at 0.7 Å, Co at 1.4 Å, YCo at 2.8 Å", "FePt ends, before relaxing and in one cell of its face, in Fe, Pt at 1.9 Å", "the potential has no spin, and was given Ni in place of Co and Cr in place of Fe", "in the search, magnetic YCo₅ kept its bulk's structure throughout", "in the search, ferromagnetic FePt kept its bulk's structure throughout"], "other_endings": ["in the same DFT with YCo₅ ending in YCo, Co at 1.4 Å, Co₂ at 2.1 Å, Co at 2.8 Å and FePt ending in Pt, Fe at 1.9 Å, which ranks 0.88 J/m² behind: contact potential +1.82 eV and work of separation 3.71 J/m², with a bare work function of 3.34 eV for YCo₅, a bare work function of 5.16 eV for FePt and Pt–Co nearest across (its joined cell's furthest atom, of Y, moved 0.56 Å)", "in the same DFT with YCo₅ ending in YCo, Co at 1.4 Å, Co₂ at 2.1 Å, Co at 2.8 Å, which ranks 1.25 J/m² behind: contact potential +1.25 eV and work of separation 3.42 J/m², with a bare work function of 3.34 eV for YCo₅ and Fe–Co nearest across (its joined cell's furthest atom, of Fe, moved 0.62 Å)"], "bonding": "shortest distance across 2.17 Å (Fe–Co, the film's atom first); contacts within 1.17 times their covalent radii and 0.7 Å of both atoms' shortest: Fe–Co 52.3 per nm² at 2.17–2.88 Å", "magnetism": ["bulk YCo₅ is ferromagnetic, with 0.5 µB on Y (opposed) and 1.7 to 1.8 µB on Co and 7.8 µB for each formula unit, which came lowest from 10 collinear starts in VASP's r²SCAN before it was relaxed, by 117 meV for each magnetic atom; longer and non-collinear orders weren't tried, and the real crystal's may differ", "in our DFT code's spheres, which differ from VASP's, its magnetic atoms nearest the interface have 1.8 to 1.9 µB on Co, against 2.0 to 2.1 µB on Co at the bare face; inside the slab they have 1.8 to 1.9 µB on Co", "with spins started as in the bulk, the joined cell has 184.6 µB, and its parts 186.7"], "moments_of_the_structures_atoms_bohr_magnetons": [-0.21, 1.95, 1.77, 1.85, 1.86, 1.83, -0.23, 1.86, 1.84, 1.85, 1.88, 1.84, -0.22, 1.89, 1.8, 1.88, 1.94, 1.84, -0.22, 1.95, 1.78, 1.85, 1.85, 1.83, -0.24, 1.86, 1.86, 1.87, 1.87, 1.84, -0.2, 1.92, 1.95, 1.91, 1.9, 1.8, -0.21, 1.95, 1.79, 1.86, 1.85, 1.83, -0.24, 1.87, 1.85, 1.86, 1.86, 1.85, -0.23, 1.91, 1.95, 1.93, 1.87, 1.84, 0.29, 3.31, 0.37, 3.23, 0.37, 3.24, 0.37, 3.06, 0.29, 3.31, 0.37, 3.23, 0.37, 3.24, 0.37, 3.24, 0.29, 3.31, 0.37, 3.23, 0.37, 3.25, 0.35, 3.05, 0.29, 3.31, 0.37, 3.23, 0.37, 3.23, 0.37, 3.05, 0.29, 3.31, 0.37, 3.23, 0.37, 3.25, 0.34, 3.05, 0.29, 3.31, 0.37, 3.23, 0.38, 3.22, 0.35, 2.95, 0.29, 3.31, 0.37, 3.24, 0.37, 3.21, 0.36, 3.09, 0.29, 3.31, 0.37, 3.24, 0.37, 3.21, 0.36, 3.09], "structure": {"cell_A": [[3.888, 0.0, 0.0], [0.0, 14.763, 0.0], [0.0, 0.0, 40.32]], "symbols": "Y Co Co Co Co Co Y Co Co Co Co Co Y Co Co Co Co Co Y Co Co Co Co Co Y Co Co Co Co Co Y Co Co Co Co Co Y Co Co Co Co Co Y Co Co Co Co Co Y Co Co Co Co Co Pt Fe Pt Fe Pt Fe Pt Fe Pt Fe Pt Fe Pt Fe Pt Fe Pt Fe Pt Fe Pt Fe Pt Fe Pt Fe Pt Fe Pt Fe Pt Fe Pt Fe Pt Fe Pt Fe Pt Fe Pt Fe Pt Fe Pt Fe Pt Fe Pt Fe Pt Fe Pt Fe Pt Fe Pt Fe Pt Fe Pt Fe Pt Fe", "substrate_atoms": 54, "positions_from_the_learned_potential_A": [[0.0, 2.46, 7.05], [1.94, 0.0, 7.05], [0.0, 0.0, 8.47], [1.94, 1.23, 9.18], [1.94, 3.69, 9.18], [0.0, 2.46, 9.89], [0.0, 0.0, 11.31], [1.94, 2.46, 11.31], [0.0, 2.46, 12.73], [1.94, 3.69, 13.44], [1.94, 1.23, 13.44], [0.0, 4.92, 14.15], [0.0, 2.46, 15.57], [1.94, 0.0, 15.57], [0.0, 0.0, 16.99], [1.94, 1.23, 17.7], [1.94, 3.69, 17.7], [0.0, 2.46, 18.41], [0.0, 7.38, 7.05], [1.94, 4.92, 7.05], [0.0, 4.92, 8.47], [1.94, 6.15, 9.18], [1.94, 8.61, 9.18], [0.0, 7.38, 9.89], [0.0, 4.92, 11.31], [1.94, 7.38, 11.31], [0.0, 7.38, 12.73], [1.94, 8.61, 13.44], [1.94, 6.15, 13.44], [0.0, 9.84, 14.15], [0.0, 7.38, 15.57], [1.94, 4.92, 15.57], [0.0, 4.92, 16.99], [1.94, 6.15, 17.7], [1.94, 8.61, 17.7], [0.0, 7.38, 18.41], [0.0, 12.3, 7.05], [1.94, 9.84, 7.05], [0.0, 9.84, 8.47], [1.94, 11.07, 9.18], [1.94, 13.53, 9.18], [0.0, 12.3, 9.89], [0.0, 9.84, 11.31], [1.94, 12.3, 11.31], [0.0, 12.3, 12.73], [1.94, 13.53, 13.44], [1.94, 11.07, 13.44], [0.0, 14.76, 14.15], [0.0, 12.3, 15.57], [1.94, 9.84, 15.57], [0.0, 9.84, 16.99], [1.94, 11.07, 17.7], [1.94, 13.53, 17.7], [0.0, 12.3, 18.41], [0.96, 10.85, 33.27], [2.9, 10.85, 31.38], [0.96, 10.85, 29.49], [2.9, 10.85, 27.6], [0.96, 10.85, 25.71], [2.9, 10.85, 23.82], [0.96, 10.85, 21.93], [2.9, 10.85, 20.04], [0.96, 14.54, 33.27], [2.9, 14.54, 31.38], [0.96, 14.54, 29.49], [2.9, 14.54, 27.6], [0.96, 14.54, 25.71], [2.9, 14.54, 23.82], [0.96, 14.54, 21.93], [2.9, 14.54, 20.04], [2.9, 12.7, 33.27], [0.96, 12.7, 31.38], [2.9, 12.7, 29.49], [0.96, 12.7, 27.6], [2.9, 12.7, 25.71], [0.96, 12.7, 23.82], [2.9, 12.7, 21.93], [0.96, 12.7, 20.04], [0.96, 3.47, 33.27], [2.9, 3.47, 31.38], [0.96, 3.47, 29.49], [2.9, 3.47, 27.6], [0.96, 3.47, 25.71], [2.9, 3.47, 23.82], [0.96, 3.47, 21.93], [2.9, 3.47, 20.04], [2.9, 1.63, 33.27], [0.96, 1.63, 31.38], [2.9, 1.63, 29.49], [0.96, 1.63, 27.6], [2.9, 1.63, 25.71], [0.96, 1.63, 23.82], [2.9, 1.63, 21.93], [0.96, 1.63, 20.04], [0.96, 7.16, 33.27], [2.9, 7.16, 31.38], [0.96, 7.16, 29.49], [2.9, 7.16, 27.6], [0.96, 7.16, 25.71], [2.9, 7.16, 23.82], [0.96, 7.16, 21.93], [2.9, 7.16, 20.04], [2.9, 5.32, 33.27], [0.96, 5.32, 31.38], [2.9, 5.32, 29.49], [0.96, 5.32, 27.6], [2.9, 5.32, 25.71], [0.96, 5.32, 23.82], [2.9, 5.32, 21.93], [0.96, 5.32, 20.04], [2.9, 9.01, 33.27], [0.96, 9.01, 31.38], [2.9, 9.01, 29.49], [0.96, 9.01, 27.6], [2.9, 9.01, 25.71], [0.96, 9.01, 23.82], [2.9, 9.01, 21.93], [0.96, 9.01, 20.04]], "relaxed_positions_A": [[0.0, 2.46, 7.05], [1.94, 0.0, 7.05], [0.0, 0.0, 8.47], [1.94, 1.23, 9.18], [1.94, 3.69, 9.18], [0.0, 2.46, 9.89], [0.0, 0.0, 11.31], [1.94, 2.46, 11.31], [0.0, 2.46, 12.73], [1.94, 3.73, 13.47], [1.93, 1.23, 13.4], [0.0, 4.92, 14.22], [-0.02, 2.43, 15.54], [1.89, -0.05, 15.5], [-0.1, -0.05, 16.91], [1.82, 1.12, 17.61], [1.87, 3.54, 17.87], [-0.14, 2.13, 18.27], [0.0, 7.38, 7.05], [1.94, 4.92, 7.05], [0.0, 4.92, 8.47], [1.94, 6.15, 9.18], [1.94, 8.61, 9.18], [0.0, 7.38, 9.89], [0.0, 4.92, 11.31], [1.94, 7.38, 11.31], [0.0, 7.38, 12.73], [1.95, 8.6, 13.48], [1.95, 6.14, 13.47], [0.01, 9.78, 14.23], [0.03, 7.34, 15.61], [1.97, 4.86, 15.7], [0.06, 4.76, 17.25], [2.18, 6.09, 17.78], [2.19, 8.58, 17.78], [0.35, 7.35, 18.25], [0.0, 12.3, 7.05], [1.94, 9.84, 7.05], [0.0, 9.84, 8.47], [1.94, 11.07, 9.18], [1.94, 13.53, 9.18], [0.0, 12.3, 9.89], [0.0, 9.84, 11.31], [1.94, 12.3, 11.31], [0.0, 12.3, 12.73], [1.93, 13.48, 13.41], [1.95, 11.01, 13.47], [-0.03, 14.72, 14.1], [-0.01, 12.22, 15.57], [1.98, 9.82, 15.71], [0.08, 9.89, 17.27], [1.88, 11.15, 17.88], [1.82, 13.56, 17.6], [-0.14, 12.6, 18.31], [1.25, 11.03, 33.05], [3.2, 11.03, 31.16], [1.25, 11.03, 29.27], [3.2, 11.03, 27.38], [1.25, 11.03, 25.49], [3.2, 11.06, 23.59], [1.26, 11.01, 21.71], [3.24, 10.86, 19.79], [1.25, 14.73, 33.05], [3.2, 14.73, 31.16], [1.25, 14.73, 29.27], [3.2, 14.73, 27.38], [1.25, 14.73, 25.49], [3.21, 14.72, 23.55], [1.31, 14.73, 21.53], [3.29, 14.76, 19.56], [3.2, 12.88, 33.05], [1.25, 12.88, 31.16], [3.2, 12.88, 29.27], [1.25, 12.88, 27.38], [3.2, 12.88, 25.49], [1.29, 12.91, 23.57], [3.26, 12.88, 21.67], [1.47, 12.77, 19.88], [1.25, 3.65, 33.05], [3.2, 3.65, 31.16], [1.25, 3.65, 29.27], [3.2, 3.65, 27.38], [1.25, 3.65, 25.49], [3.2, 3.63, 23.6], [1.25, 3.67, 21.73], [3.23, 3.81, 19.83], [3.2, 1.81, 33.05], [1.25, 1.81, 31.16], [3.2, 1.81, 29.27], [1.25, 1.81, 27.38], [3.2, 1.81, 25.49], [1.28, 1.77, 23.57], [3.25, 1.8, 21.68], [1.45, 1.94, 19.88], [1.25, 7.34, 33.05], [3.2, 7.34, 31.16], [1.25, 7.34, 29.27], [3.2, 7.34, 27.38], [1.25, 7.34, 25.49], [3.16, 7.35, 23.64], [1.19, 7.34, 21.8], [2.89, 7.33, 19.95], [3.2, 5.5, 33.05], [1.25, 5.5, 31.16], [3.2, 5.5, 29.27], [1.25, 5.5, 27.38], [3.2, 5.5, 25.49], [1.24, 5.48, 23.63], [3.16, 5.51, 21.75], [1.1, 5.51, 19.8], [3.2, 9.19, 33.05], [1.25, 9.19, 31.16], [3.2, 9.19, 29.27], [1.25, 9.19, 27.38], [3.2, 9.19, 25.49], [1.24, 9.21, 23.62], [3.16, 9.18, 21.74], [1.1, 9.15, 19.8]], "largest_force_eV_per_A": 0.176}, "notes_on_the_results": {"warnings": ["Relaxation hadn't settled in the joined cell (0.18 eV/Å)."]}, "run_times": ["structure search with the learned potential PET-MAD and D3 (118 atoms): 117 s on 16 vCPUs (AMD EPYC).", "r²SCAN+rVV10 relaxation of a slab in our DFT code, 13 runs (54 to 118 atoms): 56 to 4,148 s each on 16 vCPUs (AMD EPYC, Intel Xeon).", "r²SCAN+rVV10 single point of a slab in our DFT code, 3 runs (118 atoms): 503 to 556 s each on 60 vCPUs (AMD EPYC, Intel Xeon).", "r²SCAN+rVV10 single point of a slab in our DFT code, 4 runs (54 to 64 atoms): 41 to 114 s each on 16 vCPUs (AMD EPYC)."]}